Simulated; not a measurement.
{"material": "amorphous Nb₂O₅", "defect": "electrons trapped by the film itself, singly and as a closed-shell pair", "method": "These results are calculated by density functional theory, in the hybrid HSE06 unless a key names another functional. The film is modelled by 6 periodic cells, with no surface, which were chosen from 8 for a low energy and a wide gap. First the learned potential PET-MAD-S 1.6 quenched them from the melt at about 60 K/ps, with springs to keep hot anions from pairing. r²SCAN then aged each by keeping whichever of over 100 local disturbances lowered it, and r²SCAN+rVV10 relaxed it to zero stress. Plain r²SCAN then relaxed its atoms once more. Each site is one cell, with the deepest trap that was found in it at each charge. A pair can lie elsewhere than a single carrier, or switch several bonds, so U needn't be one trap's. Our plane-wave PAW DFT code relaxed each charge at fixed volume and spin, first in r²SCAN (500 eV) from distorted starts and from the neighbouring charges' structures, and then in HSE06 (450 eV) from the best of those, at Γ. Spin–orbit coupling and zero-point motion are left out. Charged cells have Kumagai and Oba's correction, and vertical levels that of Gake et al., both in our own code, with the film's dielectric constants from perturbation theory in r²SCAN, at Γ in one to three of its cells.", "known_error": "In our tests, mostly on vacancies, H and main-group guests in oxides and nitrides, a site's thermodynamic level in HSE06 moved by 0.05 eV in VASP at the same structures (root mean square), by 0.2 in a cell four times as large, and by 0.2 with 60% more starts, which moved a mean of six sites by 0.1. Most hardly moved, and a few by 1 eV or more. Those starts moved HSE06's vertical levels by 0.4 eV, and formation energies in both HSE06 and r²SCAN by 0.2, apart from two sites in Si₃N₄. Where we compared them, HSE06's gaps of such cells lay from about 1.5 eV under measured ones (SiO₂ and AlN) to about 1 over (Nb₂O₅), so whether a level near an edge is in a real film's gap isn't settled.", "check_against_measurements": "In HSE06, eleven vertical levels in amorphous oxides were 0.9 eV from measured absorption, photoemission and detrapping energies (root mean square), which misses our bar of 0.6, though an absorption also has the attraction that these leave out. The error in a change was 1.2 eV, against 2.1 for predicting none. HSE06's thermodynamic levels in two silicate glasses failed against redox potentials in melts: under 80% of pairs were in order, and changes were worse than predicting none. A melt compensates each charge and these cells don't, and the errors follow the defect's charge, by about 1 eV for each unit.", "warnings": ["Some of these results are doubtful; see the notes after them."], "definitions": "A level is the Fermi level at which two relaxed charges are equal in energy, whatever barrier lies between them. A vertical level keeps the atoms of its first charge, and has no attraction between electron and hole. Each method's edges are its own highest filled and lowest empty levels of the same cell with nothing added. They can be tail states, and they and the film's own traps can lie on the miscoordinated atoms that a fast quench leaves. U is the level at which a charge gains an electron less that at which it loses one. A carrier counts as spread if under about half of it lies in a sphere of 15 atoms' volume. So small a cell can't hold a shallow, hydrogen-like state. A state with no unpaired electron is spin-restricted. Each method has its own state of each charge, which is the lowest that it found, except that one with a spread carrier has to be 0.7 eV lower to count. Charges that weren't tried can be lower, as the film itself can trap further carriers. A bond is any contact within 0.45 Å of the covalent radii's sum that no third atom bridges at over 80°. An atom's spin or share is that in its Voronoi cell.", "charges_tried": ["0", "−1", "−2"], "site": "2 of 6", "the_host_cells_atoms_by_number_of_bonds_in_r2scan": {"Nb": {"4": 1, "5": 5, "6": 20, "7": 4}, "O": {"2": 50, "3": 23, "4": 2}}, "structure_before_relaxing_made_from_the_r2scan_host": {"lattice_angstrom": [[11.391, -0.51, 0.042], [-0.488, 11.584, 0.526], [0.043, 0.534, 10.915]], "positions_angstrom": {"Nb1": [5.26, 10.96, 2.83], "Nb2": [8.76, 9.0, 11.28], "Nb3": [1.95, 8.01, 8.81], "Nb4": [6.69, 5.4, 1.23], "Nb5": [4.83, 7.76, 6.17], "Nb6": [0.37, 0.76, 4.22], "Nb7": [-0.12, 10.13, 8.88], "Nb8": [10.24, 8.6, 3.94], "Nb9": [6.65, 6.08, 8.39], "Nb10": [3.52, 9.68, 0.13], "Nb11": [10.43, 5.07, 1.25], "Nb12": [1.67, 3.04, 1.54], "Nb13": [6.79, 10.19, 5.58], "Nb14": [8.67, 8.37, 7.57], "Nb15": [6.38, 10.34, 8.86], "Nb16": [2.92, 10.44, 4.98], "Nb17": [6.58, 2.56, 7.84], "Nb18": [9.64, 4.57, 8.52], "Nb19": [7.45, 6.84, 4.54], "Nb20": [3.63, 2.32, 9.85], "Nb21": [2.87, 5.06, 4.37], "Nb22": [8.82, 2.01, 4.93], "Nb23": [0.56, 8.46, 0.79], "Nb24": [5.5, 2.83, 3.35], "Nb25": [8.36, 11.47, 2.32], "Nb26": [11.1, 1.34, 9.71], "Nb27": [10.67, 5.27, 5.07], "Nb28": [3.59, 5.12, 7.64], "Nb29": [3.33, 1.75, 6.16], "Nb30": [3.07, 6.44, 1.17], "O31": [2.12, 3.67, 3.23], "O32": [10.57, 5.36, 3.07], "O33": [6.5, 6.59, 6.31], "O34": [5.41, 2.52, 9.53], "O35": [3.23, 4.17, 9.18], "O36": [8.13, 2.49, 6.68], "O37": [4.93, 9.71, 1.4], "O38": [3.04, 1.72, 8.12], "O39": [1.25, 2.47, 10.36], "O40": [4.11, 1.92, 4.41], "O41": [6.8, 0.62, 8.24], "O42": [-0.38, 12.03, 8.93], "O43": [7.72, 4.2, 8.6], "O44": [3.11, 11.46, 6.59], "O45": [9.39, 8.85, 9.34], "O46": [6.4, 5.88, 10.19], "O47": [10.06, 7.05, 0.84], "O48": [3.05, 3.86, 6.32], "O49": [1.02, 10.76, 4.89], "O50": [2.6, 4.69, 0.88], "O51": [3.16, 7.76, 10.23], "O52": [10.87, 7.31, 5.12], "O53": [7.07, 10.4, 3.59], "O54": [5.46, 1.19, 2.3], "O55": [9.95, 3.49, 4.77], "O56": [3.2, 8.7, 5.53], "O57": [7.1, 2.83, 4.18], "O58": [0.13, 9.07, 2.55], "O59": [0.27, 8.11, 9.55], "O60": [9.91, 10.48, 4.14], "O61": [1.52, 9.55, 7.83], "O62": [5.31, 2.24, 6.65], "O63": [1.63, 9.46, -0.65], "O64": [8.53, 4.79, 1.21], "O65": [10.33, 0.9, 5.34], "O66": [8.23, 8.64, 5.63], "O67": [2.51, 8.48, 1.42], "O68": [8.92, 9.64, 1.8], "O69": [7.43, 10.2, 10.33], "O70": [8.78, 7.67, 3.35], "O71": [0.76, 1.55, 2.6], "O72": [7.28, 0.09, 0.97], "O73": [0.87, 6.56, 0.96], "O74": [1.09, 5.4, 5.1], "O75": [6.99, 8.11, 8.61], "O76": [4.61, 4.4, 3.96], "O77": [5.0, 10.75, 4.81], "O78": [10.25, 2.72, 8.81], "O79": [8.63, 6.44, 7.97], "O80": [8.7, 5.75, 5.27], "O81": [7.81, 10.2, 7.48], "O82": [2.1, 6.42, 7.87], "O83": [5.89, 3.76, 1.67], "O84": [7.66, 0.34, 5.22], "O85": [1.57, 1.62, 5.44], "O86": [11.38, 3.4, 1.16], "O87": [4.6, 9.93, 9.5], "O88": [5.85, 8.23, 4.63], "O89": [6.75, 5.88, 3.15], "O90": [10.29, 5.29, 10.01], "O91": [3.28, 10.69, 3.16], "O92": [3.26, 12.01, 11.03], "O93": [10.66, 4.99, 7.04], "O94": [3.22, 2.21, 0.83], "O95": [5.49, 4.56, 7.73], "O96": [4.72, 6.9, 8.0], "O97": [9.01, 1.27, 3.03], "O98": [2.77, 6.39, 3.11], "O99": [7.49, 7.8, 11.74], "O100": [4.89, 6.36, 1.27], "O101": [3.78, 6.2, 5.74], "O102": [10.0, 0.47, 0.26], "O103": [10.79, 9.83, 10.94], "O104": [10.41, 9.2, 7.25], "O105": [5.49, 9.49, 6.96]}}, "gap_in_hse06_ev": 4.24, "gap_in_r2scan_ev": 3.14, "levels": [{"charges": "0/−1", "above_valence_edge_in_hse06_ev": 3.93, "below_conduction_edge_in_hse06_ev": 0.31, "above_valence_edge_in_r2scan_ev": 3.11}, {"charges": "−1/−2", "above_valence_edge_in_hse06_ev": 3.47, "below_conduction_edge_in_hse06_ev": 0.77, "above_valence_edge_in_r2scan_ev": 2.81}, {"charges": "0/−2", "above_valence_edge_in_hse06_ev": 3.7, "below_conduction_edge_in_hse06_ev": 0.54, "above_valence_edge_in_r2scan_ev": 2.96}], "vertical_levels": [{"from_charge": "−1", "to_charge": "0", "above_valence_edge_in_hse06_ev": 3.2, "below_conduction_edge_in_hse06_ev": 1.04}, {"from_charge": "−2", "to_charge": "−1", "above_valence_edge_in_hse06_ev": 2.23, "below_conduction_edge_in_hse06_ev": 2.02}], "u_by_charge_in_hse06_ev": {"−1": -0.46}, "states_in_hse06": [{"charge": "0", "unpaired_electrons": 0, "lowest_of_the_charges_tried_at_fermi_levels": "below 3.70 eV", "unpaired_electrons_tried_in_either_method": [0], "starts": {"HSE06": 1, "r²SCAN": 1}, "largest_force_ev_per_angstrom": 0.015}, {"charge": "−1", "unpaired_electrons": 1, "carriers": "bound", "correction_included_in_hse06_ev": 0.03, "atoms_with_most_spin": [{"atom": "Nb17", "spin": 0.61, "bonds": "O at 1.77, O at 2.02, O at 2.06, O at 2.07, O at 2.15, O at 2.39 Å"}], "other_minima": [{"uncorrected_energy_over_this_in_hse06_ev": 0.11, "unpaired_electrons": 1}], "unpaired_electrons_tried_in_either_method": [1], "starts": {"HSE06": 6, "r²SCAN": 9}, "largest_force_ev_per_angstrom": 0.038, "relaxed_positions_of_atoms_that_moved_over_0.15_angstrom": {"O60": [10.03, 10.38, 4.27]}}, {"charge": "−2", "unpaired_electrons": 0, "carriers": "bound", "lowest_of_the_charges_tried_at_fermi_levels": "above 3.70 eV", "correction_included_in_hse06_ev": 0.06, "trapped_pairs": [{"what": "a pair of electrons", "mainly_on": [{"atom": "Nb5", "share": 0.19, "bonds": "O at 1.97, O at 2.00, O at 2.02, O at 2.04, O at 2.08, O at 2.25, O at 2.25 Å"}, {"atom": "Nb13", "share": 0.19, "bonds": "O at 1.90, O at 2.04, O at 2.06, O at 2.10, O at 2.12, O at 2.13, O at 2.15 Å"}, {"atom": "Nb14", "share": 0.19, "bonds": "O at 2.00, O at 2.00, O at 2.03, O at 2.04, O at 2.07, O at 2.11, O at 2.30 Å"}]}], "unpaired_electrons_tried_in_either_method": [0], "starts": {"HSE06": 1, "r²SCAN": 12}, "largest_force_ev_per_angstrom": 0.019, "relaxed_positions_of_atoms_that_moved_over_0.15_angstrom": {"Nb5": [5.25, 7.95, 6.69], "Nb6": [0.51, 0.68, 4.2], "Nb7": [-0.39, 9.96, 8.73], "Nb9": [6.64, 5.87, 8.52], "Nb12": [1.72, 3.17, 1.73], "Nb13": [6.84, 10.06, 5.62], "Nb14": [8.3, 8.22, 7.42], "Nb16": [3.09, 10.33, 5.2], "Nb21": [3.08, 5.3, 4.52], "Nb22": [8.83, 1.85, 4.85], "Nb26": [11.0, 1.23, 9.53], "O31": [2.22, 3.79, 3.32], "O33": [6.85, 6.7, 6.48], "O39": [1.22, 2.21, 10.0], "O41": [6.94, 0.7, 8.31], "O42": [-0.66, 11.86, 8.78], "O43": [7.75, 4.06, 8.7], "O45": [9.17, 8.67, 9.28], "O46": [6.41, 5.73, 10.29], "O49": [1.21, 10.75, 4.97], "O56": [3.46, 8.71, 5.97], "O60": [10.1, 10.42, 4.14], "O61": [1.34, 9.52, 7.8], "O65": [10.45, 0.93, 5.21], "O66": [8.4, 8.66, 5.44], "O68": [8.82, 9.67, 1.68], "O75": [6.61, 8.08, 8.47], "O79": [8.55, 6.34, 8.26], "O84": [7.9, 0.28, 5.22], "O88": [5.94, 8.27, 4.84], "O90": [10.33, 5.14, 10.1], "O91": [3.36, 10.48, 3.33], "O92": [3.11, 12.01, 11.06], "O94": [3.05, 2.26, 0.76], "O96": [4.76, 6.68, 8.18], "O98": [2.93, 6.49, 3.14], "O101": [4.03, 6.26, 5.83], "O103": [10.68, 9.71, 10.82], "O104": [10.19, 8.95, 7.2], "O105": [5.42, 9.87, 7.08]}}], "notes_on_the_results": {"warnings": ["A later check found that this learned potential's quench tends to leave Nb₂O₅ too open. We haven't tested how that affects the defects."]}}